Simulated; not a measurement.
{"property": "how strain changes a hop's barrier", "host": "orthorhombic Si2N2O", "formula": "Si2N2O", "defect": "an interstitial H", "symbol": "H_i", "method": "Plane-wave PAW DFT, in a supercell of 160 sites with one k-point away from Γ, Gaussian smearing of 0.01 eV and no symmetry, at 0 K and without vibrations, dispersion or spin–orbit coupling. The starts are the lowest form and the highest saddle of the lowest path for long-range travel that a search with elastic bands had found in r²SCAN, without strain and with an older build. r²SCAN relaxed the atoms to 0.005 eV/Å without strain, and to 0.01 at each strain of the series. The saddle, to twice those forces, came from a minimum-mode search that tested its curvature and order once but not its ends, and was mostly followed by relaxations across that mode and our own Newton steps along it. HSE06 and PBEsol each moved the atoms again, without strain. Each method has its own lattice and elastic constants, and its cutoff's middle is 570 eV in r²SCAN, 510 eV in HSE06 and 510 eV in PBEsol. Each relaxed cell was searched for lower electronic states. A strained one starts from the unstrained structure and magnetic order, so another form may come lower under strain. Dipoles come from the stress less the perfect supercell's, averaged over the defect's own symmetry. Charged formation energies have Kumagai and Oba's correction, with r²SCAN's static permittivity and its slope in the strain. Their dipoles take the band edge's own slope, in place of the program's estimated offset. A barrier is a plain difference of energies.", "known_error": "This kind missed its check against measurements. The main methods missed five measured migration volumes, all small, by 93% of their mean size on average. Only one was in a host with a gap, germanium, where r²SCAN has the right sign but over twice the size. No saddle's anisotropy was checked. A migration volume can depend on the supercell's size, mostly in oxides and Ge. In r²SCAN a larger supercell changed 13 of 77 migration volumes by over 10% and 0.5 Å³, with a median of 19% among those. Ten of them were among the 32 in oxides, and two among the five in Ge.", "definitions": "Strain and stress are positive in tension. The conventional cell's a lies along x and its b in the plane of x and y, and tensors are listed as xx, yy, zz, yz, xz and xy. The elastic dipole is minus the formation energy's slope in the strain, with the atoms' chemical potentials fixed. The relaxation volume is that energy's slope in the pressure, where 1 Å³ is 6.24 meV/GPa. It's the crystal's change of volume at a fixed number of sites. An atom's listed neighbours are only its nearest, and may leave out bonds that are over about a tenth longer. A charged defect's values depend on where its electrons go, and have the Fermi level tied to the valence band's top unless they name the conduction band. Where a strain splits either edge, dipoles and slopes take its mean. The barrier is the saddle's energy over the lowest form's, which needn't lie beside it, and leaves out the defect's formation. The migration dipole is the saddle's less the mean over the lowest form's orientations, and a positive migration volume means that pressure raises the barrier. Under biaxial strain the crystal is a film on the named plane with a free face, and under uniaxial stress a bar along the named direction with free sides, both by linear elasticity.", "notes": ["Another form lay within 0.15 eV of the lowest, and could fall below it under strain.", "Another path's top lay within 0.15 eV of this saddle, and could come lower under strain.", "This charge needn't be the stable one at a given Fermi level.", "Without strain, one such path runs only along one line, or any equivalent one, and the search found none as low that spreads further."], "host_crystal": {"space_group": "Cmc2_1", "a_b_c_Å": {"r²SCAN": [8.885, 5.501, 4.856], "HSE06": [8.887, 5.506, 4.857], "PBEsol": [8.92, 5.517, 4.864]}, "volume_per_atom_Å3": {"r²SCAN": 11.87, "HSE06": 11.88, "PBEsol": 11.97}, "bulk_modulus_GPa": {"r²SCAN": 134, "HSE06": 143, "PBEsol": 123}, "elastic_constants_in_r²SCAN_GPa": {"C11": 322, "C12": 78, "C13": 51, "C22": 245, "C23": 31, "C33": 338, "C44": 144, "C55": 64, "C66": 79}, "band_gap_eV": {"r²SCAN": 5.63, "HSE06": 6.59, "PBEsol": 4.95}, "gap_under_pressure_meV_per_GPa": {"r²SCAN": 66.4, "HSE06": 57.8, "PBEsol": 64.8}}, "lowest_form": {"charge": -1, "net_spin_μB": 0, "structure_in_r²SCAN": {"point_group_within_0.1_Å": "1", "in_words": "One H lies between the sites, with 1 Si at 1.52 Å. One O has 2 Si at 1.61 to 1.66 Å, and lies 0.51 Å from a site of O, which in the perfect crystal has 2 neighbours at a mean 1.62 Å. The host's other largest moves are Si by 0.39 Å.", "nearest_atoms_Å": ["O 0.41 0.79 -0.63", "H -0.41 -0.79 0.63", "Si -1.06 0.47 0.07", "Si 1.92 0.83 -0.09"]}, "Bader_charges_and_volumes_in_r²SCAN": "H -0.74 e and 10.0 Å³; O -1.69 e and 15.2 Å³; the perfect host's N -2.41 e and 17.5 Å³; the perfect host's O -1.70 e and 17.9 Å³; the perfect host's Si +3.26 e and 3.0 Å³", "elastic_dipole_eV": {"r²SCAN": [9.7, 3.0, 4.3, 0.8, -2.2, 3.7], "HSE06": [9.2, 1.9, 3.8, 0.8, -2.1, 3.6], "PBEsol": [8.9, 2.3, 3.9, 1.0, -2.0, 3.3]}, "relaxation_volume_Å3": {"r²SCAN": 6.2, "HSE06": 4.9, "PBEsol": 5.9}, "relaxation_volume_with_the_Fermi_level_at_the_conduction_band_Å3": {"r²SCAN": -4.5, "HSE06": -4.4, "PBEsol": -4.5}}, "saddle": {"charge": -1, "net_spin_μB": 0, "structure_in_r²SCAN": {"point_group_within_0.1_Å": "m", "in_words": "One H lies between the sites, with 2 Si at 1.65 to 1.66 Å. One O lies between the sites, with 2 Si at 1.71 Å. A site of O, which in the perfect crystal has 2 neighbours at a mean 1.62 Å, is empty, with 2 Si at 1.36 to 1.37 Å from its middle.", "nearest_atoms_Å": ["O 0.00 0.06 -0.97", "H 0.00 -0.14 1.08", "Si -1.32 -0.23 0.08", "Si 1.32 -0.23 0.08"]}, "Bader_charges_and_volumes_in_r²SCAN": "H -0.77 e and 8.2 Å³; O -1.67 e and 15.4 Å³", "elastic_dipole_eV": {"r²SCAN": [2.1, 1.7, 1.5, -0.1, 0.0, 0.0], "HSE06": [0.9, 0.5, 0.5, -0.1, 0.0, 0.0], "PBEsol": [2.1, 1.8, 1.5, -0.1, 0.0, 0.0]}, "relaxation_volume_Å3": {"r²SCAN": 2.1, "HSE06": 0.7, "PBEsol": 2.3}, "relaxation_volume_with_the_Fermi_level_at_the_conduction_band_Å3": {"r²SCAN": -8.5, "HSE06": -8.6, "PBEsol": -8.0}}, "hop": {"largest_moves_between_its_ends": "H by (0.7, -2.6, -0.2) Å and O by (-0.1, 0.8, 0.1) Å", "barrier_eV": {"r²SCAN": 0.93, "HSE06": 0.94, "PBEsol": 0.74}, "migration_dipole_eV": {"r²SCAN": [-7.6, -1.2, -2.8, -0.1, 0.0, 0.0], "HSE06": [-8.3, -1.3, -3.4, -0.1, 0.0, 0.0], "PBEsol": [-6.7, -0.4, -2.4, -0.1, 0.0, 0.0]}, "migration_volume_Å3": {"r²SCAN": -4.1, "HSE06": -4.2, "PBEsol": -3.6}, "slopes_of_the_barrier": {"meV_per_%_of_biaxial_strain": {"(0 0 1)": {"r²SCAN": 81, "HSE06": 87, "PBEsol": 66}}, "meV_per_%_of_strain_under_uniaxial_stress": {"[1 0 0]": {"r²SCAN": 69, "HSE06": 74, "PBEsol": 63}}}, "classical_rates_with_an_assumed_prefactor_of_1e13_per_s": {"at_400_°C": {"log10_of_hops_per_s": {"r²SCAN": 6.0, "HSE06": 6.0, "PBEsol": 7.4}, "factor_at_1_GPa_of_pressure": {"r²SCAN": 1.5, "HSE06": 1.6, "PBEsol": 1.5}, "range_of_the_methods_in_decades": 1.4}}}, "agreement_of_the_methods": "Each of the defect's volumes and slopes has 3 methods. Of the 7 that aren't close to zero, they agree on every sign, and their range is a median 16% of the largest size.", "series_in_r²SCAN": {"hydrostatic_pressure": {"volume_change_%": [-1.5, 0.0, 1.5], "pressure_GPa": [1.95, 0.0, -2.08], "lowest_form": {"mean_distance_from_H_to_its_1_nearest_Si_Å": [1.518, 1.52, 1.52]}, "saddle": {"mean_distance_from_H_to_its_2_nearest_Si_Å": [1.646, 1.655, 1.664]}, "barrier_eV": [0.885, 0.929, 0.986]}, "biaxial_strain_on_(0 0 1)": {"strain_%": [-2.0, -1.0, 0.0, 1.0, 2.0], "stress_GPa": [-6.44, -3.37, 0.0, 3.68, 7.53], "volume_change_per_unit_strain": 1.76, "lowest_form": {"mean_distance_from_H_to_its_1_nearest_Si_Å": [1.519, 1.519, 1.52, 1.518, 1.515]}, "saddle": {"mean_distance_from_H_to_its_2_nearest_Si_Å": [1.627, 1.641, 1.655, 1.67, 1.685]}, "barrier_eV": [0.831, 0.864, 0.929, 1.024, 1.14]}, "uniaxial_stress_along_[1 0 0]": {"strain_%": [-1.0, 0.0, 1.0], "stress_GPa": [-2.91, 0.0, 2.94], "volume_change_per_unit_strain": 0.57, "lowest_form": {"mean_distance_from_H_to_its_1_nearest_Si_Å": [1.522, 1.52, 1.518]}, "saddle": {"mean_distance_from_H_to_its_2_nearest_Si_Å": [1.642, 1.655, 1.666]}, "barrier_eV": [0.865, 0.929, 1.001]}}, "run_times": ["r²SCAN relaxation and search for lower states of the perfect supercell, in the DFT code (160 atoms): 101 s on 8 vCPUs (AMD EPYC).", "r²SCAN relaxation and search for lower states, in the DFT code (161 atoms): 96 s on 8 vCPUs (AMD EPYC).", "r²SCAN relaxations and searches for lower states under strain of the perfect supercell, in the DFT code, 3 runs (160 atoms): 156 to 574 s each on 8 vCPUs (AMD EPYC).", "r²SCAN relaxations and searches for lower states under strain, in the DFT code (161 atoms): 858 s on 8 vCPUs (AMD EPYC).", "r²SCAN saddle search and search for lower states, in the DFT code (161 atoms): 343 s on 8 vCPUs (AMD EPYC).", "r²SCAN saddle searches and searches for lower states under strain, in the DFT code (161 atoms): 683 s on 8 vCPUs (AMD EPYC).", "HSE06 relaxation and search for lower states of the perfect supercell, in the DFT code (160 atoms): 24 s on one H200.", "HSE06 relaxation and search for lower states, in the DFT code (161 atoms): 29 s on one H200.", "HSE06 saddle search and search for lower states, in the DFT code (161 atoms): 29 s on one H100.", "PBEsol relaxation and search for lower states of the perfect supercell, in the DFT code (160 atoms): 53 s on 8 vCPUs (AMD EPYC).", "PBEsol relaxation and search for lower states, in the DFT code (161 atoms): 72 s on 8 vCPUs (AMD EPYC).", "PBEsol saddle search and search for lower states, in the DFT code (161 atoms): 61 s on 8 vCPUs (AMD EPYC)."]}